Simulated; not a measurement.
{"formula": "Ba2BiTe4", "space_group": "C2/m", "property": "plasma frequency and Fermi velocity", "method": {"name": "r²SCAN+rVV10", "program": "The DFT code and BoltzTraP2 26.3.1", "known_error": "In our tests on 28 metals, its plasma frequencies missed the measured ones by 13% in the median and were mostly too high, most of all in the magnets Fe and FeSn, at 1.7 and 2.6 times the measured."}, "notes": ["BoltzTraP2 interpolated the bands from 1690 irreducible k-points. The sums over the Fermi surface are at 300 K, without spin–orbit coupling. The plasma frequency is Drude's, unscreened. All electrons are taken to have one mean free path λ, which isn't calculated. Correlations that make electrons heavier are left out."], "structure": {"cell": {"a": 12.625, "b": 4.68, "c": 9.631, "beta": 114.25}, "sites": [["Ba", "4i", 0.3363, 0, 0.3393], ["Bi", "2a", 0, 0, 0], ["Te", "4i", 0.0609, 0, 0.3514], ["Te", "4i", 0.3278, 0, 0.967]], "relaxed_in": "r²SCAN+rVV10", "starting_structure": "a calculated one from the Alexandria database"}, "values": {"plasma_frequency_eV": 3.39, "rms_fermi_velocity_1e5_m_per_s": 6.99, "resistivity_times_mean_free_path_1e-16_ohm_m2": 35.0, "lowest_plasma_frequency_eV": 0.72, "highest_plasma_frequency_eV": 4.24, "resistivity_times_mean_free_path_along_best_axis_1e-16_ohm_m2": 22.3, "resistivity_times_mean_free_path_along_worst_axis_1e-16_ohm_m2": 289}, "ground_state": {"method": "r²SCAN+rVV10", "program": "dft", "energy_above_hull_meV_per_atom": 97, "magnetic_order": "none"}, "notes_on_the_results": {"notes": ["The plasma frequency is 4.24 eV along b, 4.01 along a and 0.72 normal to the ab plane, with a root mean square of 3.39. On their own k-mesh, these sums have 0.33 states per eV and atom at the Fermi level.", "The resistivity times λ is 22.3 × 10⁻¹⁶ Ω m² along b, 26.7 at 3° from a and 289 at 3° from the normal to the ab plane, with a harmonic mean of 35.0."]}, "run_times": {"this_property": ["r²SCAN+rVV10 single point with band energies, 7 runs (7 atoms, 200 k-points): from 10 s (bands at 320 k-points) to 40 s (bands at 1,690 k-points) on 16 vCPUs (AMD EPYC), summing to 2.1 min.", "BoltzTraP2, band interpolation and Boltzmann transport, 4 runs (7 atoms): from 4 s (3 bands, 85 irreducible k-points) to 14 s (4 bands, 1,690 irreducible k-points) on 4 vCPUs (AMD EPYC), summing to 28 s.", "Together these used 36 vCPU-minutes."]}}